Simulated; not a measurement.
{"series": "A radical breaks one of a surface atom's bonds (the etchant: Cl; the surface: Si₀.₅Ge₀.₅(100)-(2×1), with one Cl on each dimer atom; the site: 4; the atom's end groups: Cl; the atom's bonds to the solid: 3; the atom that the radical attacks: the reacting one; the kind of bond: one to the solid)", "what_changes": "the bond", "about": "These values are gathered from the members' own records, and the series may have further members that aren't given here. A pair of members is compared in the methods that have both. The methods disagree on it if two put it in opposite orders, each by more than any stated margin, and it's otherwise too close to tell if one is within that margin. Signs are counted likewise. A percentage is null where the mean size is within the margin. Agreement between methods doesn't show that they're right.", "quantities": [{"quantity": "the barrier from the lowest earlier minimum on the surface to the saddle, in eV", "methods_and_checks": ["Plane-wave PAW DFT on slabs in the DFT code, with no zero-point terms. A learned potential proposed the structures, r²SCAN+rVV10 converged them, and any other method is a single point on those. For five abstractions of H from silanes and germane by H or Br atoms in the gas, whose measured activation energies are 0.03 to 0.22 eV, r²SCAN+rVV10 and HSE06-D3(BJ) gave no barrier, and CCSD(T) on r²SCAN+rVV10's paths was 67% too low, so all missed our mark. The highest step of one atom's removal didn't predict the measured activation energies of eight whole etches of Si and SiO₂, and missed our mark. Three of those, all by halogens or their atoms, had a stage for which no path to a stable product was found, and the other five were off by 0.8 eV on average (about 80%). RPBE has no dispersion term, so can put a state that dispersion binds, as it does a large adsorbed molecule, far too high. The methods' agreement is therefore also counted without it. A value “on a cluster” is a hybrid's on the slab, corrected to the named method on a cluster that is cut from it, and so isn't independent of that hybrid's."], "members": [{"member": "to *Ge (a back bond)", "note": "Its own record lists a doubt. Its saddle is very loose, or another motion's.", "r²SCAN+rVV10": 0.03, "HSE06-D3(BJ)": 0.02, "rev-vdW-DF2": 0.03, "RPBE": -0.01, "ωB97M-V on a cluster": 0.02}, {"member": "to *GeCl (a dimer bond)", "note": "Its own record lists a doubt. One of its states has partly filled levels, and so no true spin state. Its saddle comes after the etchant has bound, which it did with no barrier. Its path was found by leading the etchant in along one line, and a free one may react elsewhere first.", "r²SCAN+rVV10": 0.02, "HSE06-D3(BJ)": -0.02, "rev-vdW-DF2": 0.07, "RPBE": 0.1}], "agreement": {"margin": 0.03, "all methods but RPBE and ωB97M-V on a cluster": {"on_each_member's_sign": {"agree": 0, "disagree": 0, "too_close_to_tell": 2}, "on_each_pair's_order": {"agree": 0, "disagree": 1}}, "all methods": {"on_each_member's_sign": {"agree": 0, "disagree": 0, "too_close_to_tell": 2}, "on_each_pair's_order": {"agree": 0, "disagree": 1}}, "HSE06-D3(BJ) against r²SCAN+rVV10": {"on_each_member's_sign": {"agree": 0, "disagree": 0, "too_close_to_tell": 2}, "on_each_pair's_order": {"agree": 0, "disagree": 0, "too_close_to_tell": 1}, "mean_difference": -0.025, "mean_absolute_difference_as_percent_of_the_mean_size": null, "mean_absolute_difference_in_changes_between_members_as_percent_of_their_mean_size": null}, "rev-vdW-DF2 against r²SCAN+rVV10": {"on_each_member's_sign": {"agree": 0, "disagree": 0, "too_close_to_tell": 2}, "on_each_pair's_order": {"agree": 0, "disagree": 0, "too_close_to_tell": 1}, "mean_difference": 0.025, "mean_absolute_difference_as_percent_of_the_mean_size": null, "mean_absolute_difference_in_changes_between_members_as_percent_of_their_mean_size": null}, "RPBE against r²SCAN+rVV10": {"on_each_member's_sign": {"agree": 0, "disagree": 0, "too_close_to_tell": 2}, "on_each_pair's_order": {"agree": 0, "disagree": 0, "too_close_to_tell": 1}, "mean_difference": 0.02, "mean_absolute_difference_as_percent_of_the_mean_size": null, "mean_absolute_difference_in_changes_between_members_as_percent_of_their_mean_size": null}}}, {"quantity": "the largest rise on the whole way from the reactants to the products, any desorption included, in eV", "methods_and_checks": ["Plane-wave PAW DFT on slabs in the DFT code, with no zero-point terms. A learned potential proposed the structures, r²SCAN+rVV10 converged them, and any other method is a single point on those. For five abstractions of H from silanes and germane by H or Br atoms in the gas, whose measured activation energies are 0.03 to 0.22 eV, r²SCAN+rVV10 and HSE06-D3(BJ) gave no barrier, and CCSD(T) on r²SCAN+rVV10's paths was 67% too low, so all missed our mark. The highest step of one atom's removal didn't predict the measured activation energies of eight whole etches of Si and SiO₂, and missed our mark. Three of those, all by halogens or their atoms, had a stage for which no path to a stable product was found, and the other five were off by 0.8 eV on average (about 80%). RPBE has no dispersion term, so can put a state that dispersion binds, as it does a large adsorbed molecule, far too high. The methods' agreement is therefore also counted without it. A value “on a cluster” is a hybrid's on the slab, corrected to the named method on a cluster that is cut from it, and so isn't independent of that hybrid's."], "members": [{"member": "to *Ge (a back bond)", "note": "Its own record lists a doubt. Its saddle is very loose, or another motion's.", "r²SCAN+rVV10": 0.03, "HSE06-D3(BJ)": 0.02, "rev-vdW-DF2": 0.03, "RPBE": -0.01, "ωB97M-V on a cluster": 0.02}, {"member": "to *GeCl (a dimer bond)", "note": "Its own record lists a doubt. One of its states has partly filled levels, and so no true spin state. Its saddle comes after the etchant has bound, which it did with no barrier. Its path was found by leading the etchant in along one line, and a free one may react elsewhere first.", "r²SCAN+rVV10": 0.02, "HSE06-D3(BJ)": -0.02, "rev-vdW-DF2": 0.07, "RPBE": 0.1}], "agreement": {"margin": 0.03, "all methods but RPBE and ωB97M-V on a cluster": {"on_each_member's_sign": {"agree": 0, "disagree": 0, "too_close_to_tell": 2}, "on_each_pair's_order": {"agree": 0, "disagree": 1}}, "all methods": {"on_each_member's_sign": {"agree": 0, "disagree": 0, "too_close_to_tell": 2}, "on_each_pair's_order": {"agree": 0, "disagree": 1}}, "HSE06-D3(BJ) against r²SCAN+rVV10": {"on_each_member's_sign": {"agree": 0, "disagree": 0, "too_close_to_tell": 2}, "on_each_pair's_order": {"agree": 0, "disagree": 0, "too_close_to_tell": 1}, "mean_difference": -0.025, "mean_absolute_difference_as_percent_of_the_mean_size": null, "mean_absolute_difference_in_changes_between_members_as_percent_of_their_mean_size": null}, "rev-vdW-DF2 against r²SCAN+rVV10": {"on_each_member's_sign": {"agree": 0, "disagree": 0, "too_close_to_tell": 2}, "on_each_pair's_order": {"agree": 0, "disagree": 0, "too_close_to_tell": 1}, "mean_difference": 0.025, "mean_absolute_difference_as_percent_of_the_mean_size": null, "mean_absolute_difference_in_changes_between_members_as_percent_of_their_mean_size": null}, "RPBE against r²SCAN+rVV10": {"on_each_member's_sign": {"agree": 0, "disagree": 0, "too_close_to_tell": 2}, "on_each_pair's_order": {"agree": 0, "disagree": 0, "too_close_to_tell": 1}, "mean_difference": 0.02, "mean_absolute_difference_as_percent_of_the_mean_size": null, "mean_absolute_difference_in_changes_between_members_as_percent_of_their_mean_size": null}}}, {"quantity": "the saddle's energy from the gas, in eV", "methods_and_checks": ["Plane-wave PAW DFT on slabs in the DFT code, with no zero-point terms. A learned potential proposed the structures, r²SCAN+rVV10 converged them, and any other method is a single point on those. For five abstractions of H from silanes and germane by H or Br atoms in the gas, whose measured activation energies are 0.03 to 0.22 eV, r²SCAN+rVV10 and HSE06-D3(BJ) gave no barrier, and CCSD(T) on r²SCAN+rVV10's paths was 67% too low, so all missed our mark. The highest step of one atom's removal didn't predict the measured activation energies of eight whole etches of Si and SiO₂, and missed our mark. Three of those, all by halogens or their atoms, had a stage for which no path to a stable product was found, and the other five were off by 0.8 eV on average (about 80%). RPBE has no dispersion term, so can put a state that dispersion binds, as it does a large adsorbed molecule, far too high. The methods' agreement is therefore also counted without it. A value “on a cluster” is a hybrid's on the slab, corrected to the named method on a cluster that is cut from it, and so isn't independent of that hybrid's."], "members": [{"member": "to *Ge (a back bond)", "note": "Its own record lists a doubt. Its saddle is very loose, or another motion's.", "r²SCAN+rVV10": -0.29, "HSE06-D3(BJ)": -0.23, "rev-vdW-DF2": -0.41, "RPBE": -0.14, "ωB97M-V on a cluster": -0.18}, {"member": "to *GeCl (a dimer bond)", "note": "Its own record lists a doubt. One of its states has partly filled levels, and so no true spin state. Its saddle comes after the etchant has bound, which it did with no barrier. Its path was found by leading the etchant in along one line, and a free one may react elsewhere first.", "r²SCAN+rVV10": -1.6, "HSE06-D3(BJ)": -1.41, "rev-vdW-DF2": -1.74, "RPBE": -0.97, "ωB97M-V on a cluster": -1.3}], "agreement": {"margin": 0.03, "all methods but RPBE and ωB97M-V on a cluster": {"on_each_member's_sign": {"agree": 2, "disagree": 0}, "on_each_pair's_order": {"agree": 1, "disagree": 0}}, "all methods": {"on_each_member's_sign": {"agree": 2, "disagree": 0}, "on_each_pair's_order": {"agree": 1, "disagree": 0}}, "HSE06-D3(BJ) against r²SCAN+rVV10": {"on_each_member's_sign": {"agree": 2, "disagree": 0}, "on_each_pair's_order": {"agree": 1, "disagree": 0}, "mean_difference": 0.125, "mean_absolute_difference_as_percent_of_the_mean_size": 13.2, "mean_absolute_difference_in_changes_between_members_as_percent_of_their_mean_size": 9.9}, "rev-vdW-DF2 against r²SCAN+rVV10": {"on_each_member's_sign": {"agree": 2, "disagree": 0}, "on_each_pair's_order": {"agree": 1, "disagree": 0}, "mean_difference": -0.13, "mean_absolute_difference_as_percent_of_the_mean_size": 13.8, "mean_absolute_difference_in_changes_between_members_as_percent_of_their_mean_size": 1.5}, "RPBE against r²SCAN+rVV10": {"on_each_member's_sign": {"agree": 2, "disagree": 0}, "on_each_pair's_order": {"agree": 1, "disagree": 0}, "mean_difference": 0.39, "mean_absolute_difference_as_percent_of_the_mean_size": 41.3, "mean_absolute_difference_in_changes_between_members_as_percent_of_their_mean_size": 36.6}, "ωB97M-V on a cluster against r²SCAN+rVV10": {"on_each_member's_sign": {"agree": 2, "disagree": 0}, "on_each_pair's_order": {"agree": 1, "disagree": 0}, "mean_difference": 0.205, "mean_absolute_difference_as_percent_of_the_mean_size": 21.7, "mean_absolute_difference_in_changes_between_members_as_percent_of_their_mean_size": 14.5}}}, {"quantity": "the adsorption energy, in eV", "methods_and_checks": ["Plane-wave PAW DFT on slabs in the DFT code, with no zero-point terms. A learned potential proposed the structures, r²SCAN+rVV10 converged them, and any other method is a single point on those. For five abstractions of H from silanes and germane by H or Br atoms in the gas, whose measured activation energies are 0.03 to 0.22 eV, r²SCAN+rVV10 and HSE06-D3(BJ) gave no barrier, and CCSD(T) on r²SCAN+rVV10's paths was 67% too low, so all missed our mark. The highest step of one atom's removal didn't predict the measured activation energies of eight whole etches of Si and SiO₂, and missed our mark. Three of those, all by halogens or their atoms, had a stage for which no path to a stable product was found, and the other five were off by 0.8 eV on average (about 80%). RPBE has no dispersion term, so can put a state that dispersion binds, as it does a large adsorbed molecule, far too high. The methods' agreement is therefore also counted without it. A value “on a cluster” is a hybrid's on the slab, corrected to the named method on a cluster that is cut from it, and so isn't independent of that hybrid's."], "members": [{"member": "to *Ge (a back bond)", "note": "Its own record lists a doubt.", "r²SCAN+rVV10": -0.31, "HSE06-D3(BJ)": -0.24, "rev-vdW-DF2": -0.44, "RPBE": -0.13, "ωB97M-V on a cluster": -0.2}, {"member": "to *GeCl (a dimer bond)", "note": "Its own record lists a doubt. One of its states has partly filled levels, and so no true spin state.", "r²SCAN+rVV10": -0.32, "HSE06-D3(BJ)": -0.24, "rev-vdW-DF2": -0.44, "RPBE": -0.12, "ωB97M-V on a cluster": -0.22}], "agreement": {"margin": 0.03, "all methods but RPBE and ωB97M-V on a cluster": {"on_each_member's_sign": {"agree": 2, "disagree": 0}, "on_each_pair's_order": {"agree": 0, "disagree": 0, "too_close_to_tell": 1}}, "all methods": {"on_each_member's_sign": {"agree": 2, "disagree": 0}, "on_each_pair's_order": {"agree": 0, "disagree": 0, "too_close_to_tell": 1}}, "HSE06-D3(BJ) against r²SCAN+rVV10": {"on_each_member's_sign": {"agree": 2, "disagree": 0}, "on_each_pair's_order": {"agree": 0, "disagree": 0, "too_close_to_tell": 1}, "mean_difference": 0.075, "mean_absolute_difference_as_percent_of_the_mean_size": 23.8, "mean_absolute_difference_in_changes_between_members_as_percent_of_their_mean_size": null}, "rev-vdW-DF2 against r²SCAN+rVV10": {"on_each_member's_sign": {"agree": 2, "disagree": 0}, "on_each_pair's_order": {"agree": 0, "disagree": 0, "too_close_to_tell": 1}, "mean_difference": -0.125, "mean_absolute_difference_as_percent_of_the_mean_size": 39.7, "mean_absolute_difference_in_changes_between_members_as_percent_of_their_mean_size": null}, "RPBE against r²SCAN+rVV10": {"on_each_member's_sign": {"agree": 2, "disagree": 0}, "on_each_pair's_order": {"agree": 0, "disagree": 0, "too_close_to_tell": 1}, "mean_difference": 0.19, "mean_absolute_difference_as_percent_of_the_mean_size": 60.3, "mean_absolute_difference_in_changes_between_members_as_percent_of_their_mean_size": null}, "ωB97M-V on a cluster against r²SCAN+rVV10": {"on_each_member's_sign": {"agree": 2, "disagree": 0}, "on_each_pair's_order": {"agree": 0, "disagree": 0, "too_close_to_tell": 1}, "mean_difference": 0.105, "mean_absolute_difference_as_percent_of_the_mean_size": 33.3, "mean_absolute_difference_in_changes_between_members_as_percent_of_their_mean_size": null}}}, {"quantity": "the reaction energy, in eV", "methods_and_checks": ["Plane-wave PAW DFT on slabs in the DFT code, with no zero-point terms. A learned potential proposed the structures, r²SCAN+rVV10 converged them, and any other method is a single point on those. For five abstractions of H from silanes and germane by H or Br atoms in the gas, whose measured activation energies are 0.03 to 0.22 eV, r²SCAN+rVV10 and HSE06-D3(BJ) gave no barrier, and CCSD(T) on r²SCAN+rVV10's paths was 67% too low, so all missed our mark. The highest step of one atom's removal didn't predict the measured activation energies of eight whole etches of Si and SiO₂, and missed our mark. Three of those, all by halogens or their atoms, had a stage for which no path to a stable product was found, and the other five were off by 0.8 eV on average (about 80%). RPBE has no dispersion term, so can put a state that dispersion binds, as it does a large adsorbed molecule, far too high. The methods' agreement is therefore also counted without it. A value “on a cluster” is a hybrid's on the slab, corrected to the named method on a cluster that is cut from it, and so isn't independent of that hybrid's."], "members": [{"member": "to *Ge (a back bond)", "note": "Its own record lists a doubt.", "r²SCAN+rVV10": -1.67, "HSE06-D3(BJ)": -1.53, "rev-vdW-DF2": -1.86, "RPBE": -1.13}, {"member": "to *GeCl (a dimer bond)", "note": "Its own record lists a doubt. One of its states has partly filled levels, and so no true spin state.", "r²SCAN+rVV10": -1.91, "HSE06-D3(BJ)": -1.86, "rev-vdW-DF2": -1.88, "RPBE": -1.08, "ωB97M-V on a cluster": -1.93}], "agreement": {"margin": 0.03, "all methods but RPBE and ωB97M-V on a cluster": {"on_each_member's_sign": {"agree": 2, "disagree": 0}, "on_each_pair's_order": {"agree": 0, "disagree": 0, "too_close_to_tell": 1}}, "all methods": {"on_each_member's_sign": {"agree": 2, "disagree": 0}, "on_each_pair's_order": {"agree": 0, "disagree": 1}}, "HSE06-D3(BJ) against r²SCAN+rVV10": {"on_each_member's_sign": {"agree": 2, "disagree": 0}, "on_each_pair's_order": {"agree": 1, "disagree": 0}, "mean_difference": 0.095, "mean_absolute_difference_as_percent_of_the_mean_size": 5.3, "mean_absolute_difference_in_changes_between_members_as_percent_of_their_mean_size": 37.5}, "rev-vdW-DF2 against r²SCAN+rVV10": {"on_each_member's_sign": {"agree": 2, "disagree": 0}, "on_each_pair's_order": {"agree": 0, "disagree": 0, "too_close_to_tell": 1}, "mean_difference": -0.08, "mean_absolute_difference_as_percent_of_the_mean_size": 6.1, "mean_absolute_difference_in_changes_between_members_as_percent_of_their_mean_size": 91.7}, "RPBE against r²SCAN+rVV10": {"on_each_member's_sign": {"agree": 2, "disagree": 0}, "on_each_pair's_order": {"agree": 0, "disagree": 1}, "mean_difference": 0.685, "mean_absolute_difference_as_percent_of_the_mean_size": 38.3, "mean_absolute_difference_in_changes_between_members_as_percent_of_their_mean_size": 120.8}}}]}